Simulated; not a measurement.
{"formula": "La2PtO4", "space_group": "Cmce", "property": "relaxed structure and formation energy", "method": {"name": "r²SCAN", "program": "dft", "known_error": "On oxides and halides in our tests, it missed measured formation enthalpies by 0.07 eV per atom and volumes by 1% on average. Its competing phases and elements may have used any of our builds. Put on one zero, their energies agreed within 0.13 meV per atom in nine of ten, but about one magnetic run in fifty ended in another state."}, "notes": ["A learned potential took the relaxation's first steps, and DFT finished it. No distortion of lower symmetry was looked for, except any that an order of spins or orbitals brings, so the crystal may be unstable against one.", "The values with spin–orbit coupling rest on a further run, with no atom moved. All the others leave it out.", "The hull is built from a list of measured and predicted phases of these elements, in the same method. Most of those were relaxed by a learned potential and then loosely by DFT, which in a few left the potential's cell as it was.", "In our tests the cohesive energies of 22 transition metals missed by 0.4 eV per atom on average, and a compound carries its elements' errors in proportion.", "A label such as O1 counts that element's sites, in the structure's order.", "The formation energy is relative to double hcp La, fcc Pt and O₂ molecules.", "With spin–orbit coupling a gap in r²SCAN is usually too narrow, so it needn't be nearer the real one than the gap without."], "caution": "Some of these results are doubtful; see the notes after them.", "values": {"formation_energy_eV_per_atom": -2.813, "energy_above_hull_meV_per_atom": 36, "cohesive_energy_eV_per_atom": 6.37, "band_gap_eV": 0.86, "gap_is_direct": true, "least_direct_gap_eV": 0.86, "density_g_per_cm3": 8.35, "volume_Å3_per_atom": 15.26, "magnetic_order": "none", "formation_energy_with_spin_orbit_eV_per_atom": -2.811, "band_gap_with_spin_orbit_eV": 0.73, "least_direct_gap_with_spin_orbit_eV": 0.73, "dimensions_of_bonding": 3, "is_polar": false, "nearest_neighbours_Å": {"Pt–O": 2.07, "La–O": 2.35}, "neighbours": {"La": "8 O (6 at 2.35 to 2.56 and 2 at 3.20 Å) [distorted LaO₈ cube]", "Pt": "4 O at 2.07 Å [PtO₄ square]", "O1": "4 La (2 at 2.35 and 2 at 2.40 Å)", "O2": "2 Pt at 2.07 Å (155° apart) and 4 La (2 at 2.56 and 2 at 3.20 Å)"}, "shortest_distances_of_other_pairs_Å": {"La–Pt": 3.5, "La–La": 3.8}, "lowest_mixture_of_other_formulas": [{"formula": "La4PtO7", "space_group": "P-1", "share_of_atoms": 0.571, "formation_energy_eV_per_atom": -3.201, "structure_is_by_analogy": true}, {"formula": "La2Pt2O5", "space_group": "P4_2/m", "share_of_atoms": 0.429, "formation_energy_eV_per_atom": -2.38, "structure_is_by_analogy": true}], "energy_above_that_mixture_meV_per_atom": 36}, "structure": {"cell": {"a": 13.118, "b": 5.709, "c": 5.706}, "sites": [["La", "8d", 0.3454, 0, 0], ["Pt", "4a", 0, 0, 0], ["O", "8e", 0.25, 0.2427, 0.25], ["O", "8f", 0, 0.1941, 0.6941]], "relaxed_in": "r²SCAN", "before_relaxation": {"source": "a calculated one from the Alexandria database", "space_group": "Cmce", "cell": {"a": 13.229, "b": 5.741, "c": 5.739}, "sites": [["La", "8d", 0.3442, 0, 0], ["Pt", "4a", 0, 0, 0], ["O", "8e", 0.25, 0.2428, 0.25], ["O", "8f", 0, 0.1878, 0.6878]]}}, "notes_on_the_results": {"notes": ["Through its 8 O, La shares a face with 1 La, edges with 8 La and 4 Pt, and corners with 4 La. Through its 4 O, Pt shares edges with 8 La, and corners with 4 Pt (Pt–O–Pt 155°).", "Learned potentials relaxed some other structures of this formula and put them higher, and DFT didn't calculate them, so one may still be lower.", "The relaxed crystal is itself among the listed phases, one from Alexandria.", "No moments survive from a start with parallel spins.", "The band gap is direct, at Γ. The conduction bands are as low at the zone-boundary point k = (1, 0, 0), to within 0.01 eV. Here k is in the reciprocal axes of the conventional cell.", "In our tests on compounds of Rh, Ir, Pd, Pt or Au with oxygen or a halogen, so narrow a gap in r²SCAN was typically 45 to 65% narrower than HSE06's, which may itself be too wide."]}, "run_times": {"relaxation_and_ground_state": ["The learned potential PET-MAD, first guess at the structure, which DFT may not use (14 atoms): 18 s on 4 vCPUs (AMD EPYC).", "r²SCAN single point, 4 runs (14 atoms): from 5 s (75 k-points) to 23 s (256 k-points) on 4 vCPUs, summing to 47 s.", "r²SCAN relaxation (14 atoms, 96 k-points, 6 steps): 27 s on 4 vCPUs (Intel Xeon Platinum 8488C).", "r²SCAN single point with band energies, 3 runs (14 atoms, 120 k-points): from 11 s (bands at 10 k-points) to 70 s (bands at 115 k-points) on 4 vCPUs, summing to 98 s.", "r²SCAN+SOC single point with band energies, 2 runs (14 atoms, 75 k-points): 15 s (with a search for the band edges over many further k-points) and 16 s (bands at 11 k-points) on 16 vCPUs (AMD EPYC).", "Together these used 21 vCPU-minutes."]}}